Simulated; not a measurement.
{"formula": "MgTiO3", "space_group": "R3c", "property": "point defect", "of": {"defect": "Mg on Ti's site"}, "method": {"name": "r²SCAN supercell at one k-point, searched from several starting structures in PBEsol, relaxed in VASP, given its energies by single points in our DFT code, corrected for its size, and set against HSE06's band edges", "program": "VASP 6.6.1 for the supercells' structures, with our DFT code for their energies, our DFT code for the band edges and the permittivity, and pydefect 0.10.1 for the correction", "known_error": "This sort of defect wasn't checked systematically, but donors' levels deeper than 0.1 eV were 0.4 eV from measured ones on average, and anion vacancies' 0.6 eV, and localised holes were up to 0.8 eV too deep; formation energies were 0.5 eV off for Schottky and Frenkel pairs, nearly all in halides, and a like calculation of neutral oxygen vacancies was 0.8 eV off. All those tests but the oxygen vacancies' had VASP's energies for the supercells, and not our DFT code's. The cells weren't relaxed again in our DFT code, which would usually change the energies only slightly. A capture's relaxation and emission peak are more sensitive to that."}, "notes": ["Charges from +2 to −2 were calculated, in a supercell of 80 atoms whose images lie 10.1 Å apart. There, at one mean-value k-point, away from Γ, VASP relaxed 18 defect structures with PBEsol, and then, with r²SCAN, the best at each charge that the defect held. A relaxation stops, often at its first step in the second functional, once it is predicted to gain under 4 meV more in the first or 8 meV in the second, and that gain is counted. One that runs out of steps may have up to 50 meV left. The size correction (after Kumagai and Oba) uses a static permittivity of 17 to 24 by axis.", "Its structure at a charge of 0 isn't described here, and may differ by bonds that are broken or made. Only the nearest neighbours are listed, so longer bonds may be left out. In such a compound of Ti, HSE06's gap may be too wide as well as too narrow, and the levels' depths err with it. The edges' error also passes into the formation energies of charged states, and of those with a shallow or localised carrier.", "The remaining notes are on the crystal's structure and ground state.", "In a wide-gap oxide of Ti, V, Nb, Ta, Mo or W, the gap in r²SCAN is typically 0 to 15% below the measured edge of absorption, by our tests."], "caution": "Some of these results are doubtful; see the notes after them.", "structure": {"cell": {"a": 5.069, "c": 13.74}, "sites": [["Mg", "6a", 0, 0, 0], ["Ti", "6a", 0, 0, 0.2141], ["O", "18b", 0.0426, 0.3465, 0.2735]], "relaxed_in": "r²SCAN", "starting_structure": "a calculated one from the Materials Cloud three-dimensional crystals database, as copied in the data set Massive Atomic Diversity"}, "values": {"host_band_gap_eV": 5.11, "stable_charges": null, "transition_levels": [{"charges": "+1/0", "above_valence_band_eV": null, "below_conduction_band_eV": null}, {"charges": "0/-1", "above_valence_band_eV": null, "below_conduction_band_eV": null}, {"charges": "-1/-2", "above_valence_band_eV": 1.51, "below_conduction_band_eV": 3.6, "kind": "hole localised at the defect"}], "formation_energy_with_fermi_level_at_valence_band_top_eV": {"+1": null, "0": null, "-1": 4.76, "-2": 6.26}, "formation_energy_with_fermi_level_in_mid_gap_eV": 1.15, "growth_for_these_energies": {"favours_the_defect": "most", "chemical_potentials_from_elements_at_0_K_eV": {"Mg": -4.91, "Ti": -7.89}, "in_equilibrium_with": ["O₂ gas at 1000 K and 1 bar", "solid Mg₂TiO₄ from the Materials Project"]}, "opposite_growth": {"chemical_potentials_from_elements_at_0_K_eV": {"Mg": -1.86, "Ti": -1.8}, "in_equilibrium_with": ["solid Mg₂TiO₄ from the Materials Project", "solid Mg₁₁Ti₂₅O₆₀ from the Materials Project"], "adds_to_formation_energy_eV": 3.05}, "unpaired_electrons": {"+1": null, "0": 0, "-1": 1, "-2": 0}, "capture_of_a_carrier": {"charge_before": -1, "captures": "electron", "zero_phonon_line_eV": 3.6, "relaxation_energy_eV": 1.23, "mean_phonon_energy_meV": 62, "huang_rhys_factor": 19.9, "classical_barrier_to_nonradiative_capture_eV": 1.15, "emission_peak_if_radiative_eV": 2.38, "emission_width_at_300_K_eV": 0.71}}, "ground_state": {"method": "r²SCAN", "program": "our DFT code", "energy_above_hull_meV_per_atom": 21, "magnetic_order": "none"}, "notes_on_the_results": {"notes": ["Aligned by the mean electrostatic potential, HSE06's valence-band top lies 0.71 eV below r²SCAN's, and its conduction-band bottom 0.54 eV above r²SCAN's, whose gap is 3.86 eV with the supercell's settings. Unless it is said below, a deep level stays put while those edges move, so its depth changes by that edge's shift.", "The formation energies and levels are from single points in our DFT code with r²SCAN, at the same k-point, on the structures that VASP relaxed: the perfect cell's and the defect's at charges of +2, +1, 0, −1 and −2, and also as the trapped hole distorts it. The elements' energies are our DFT code's too, as the chemical potentials are. The structures, the spins, the orbitals that decide which states count and the relaxation that follows a capture are VASP's. So are r²SCAN's own gap and band edges above, and the energy by which the perfect crystal traps a carrier, which therefore compares only roughly with the energies here.", "At the level (−1/−2) the hole is localised on a single O (one with 3 Mg and 1 Ti neighbours). Its energy is taken from the orbital that it empties, in the distorted cell with that orbital filled, since r²SCAN would spread it out, and moves with the valence-band top from r²SCAN to HSE06.", "At a charge of −2, it has 6 O at 2.00 to 2.19 Å, where Ti had 6 O at 1.85 to 2.14 Å. At a charge of +1, with one unpaired electron and 76% of the atoms' spin on two O, it has 6 O at 1.90 to 2.18 Å, where Ti had 6 O at 1.85 to 2.14 Å, and lies 0.5 Å off the site, and one O atom has moved 1.1 Å off its site. At a charge of −1 the defect has the localised hole. 77% of its orbital is on one O. The O's bond to Ti, of 1.93 Å, lengthens by 0.23 Å, and its 3 bonds to Mg, of 1.99 to 2.06 Å, lengthen by between 0.03 and 0.14 Å.", "These energies put the crystal 1 meV per atom above its competing phases of other formulas, which is within the functional's error, so it is taken as level with them, which narrows the chemical potentials' range or fixes them.", "At a charge of −1 the defect can capture an electron from the conduction-band bottom, which frees 3.60 eV. The atoms then move, by 1.8 amu^½ Å in mass-weighted distance, and give 1.23 eV to phonons, so the emission peaks at 2.38 eV. Of that relaxation, 0.37 eV is the correction for the cell's size, mostly for the ions' polarisation beyond it. The motion and its forces are only those within the cell. By the forces that set off that motion, the phonons' mean energy is 62 meV, and so the Huang–Rhys factor is 20. That makes the band 0.65 eV wide at half its height in the cold, and 0.71 eV at 300 K. The two states' parabolas cross 1.1 eV up, which is the classical barrier to capture without light. Any error in HSE06's gap passes into these energies. Stiff modes rule the phonons' mean energy, so the Huang–Rhys factor is a lower bound. The electron is taken from its band's edge, though by this method it first traps itself in this crystal, by 0.50 eV, which would lower the zero-phonon line by as much. In our tests in GaN, this method's emission peaks were 0.15 to 0.9 eV too low.", "A state at a charge of +2 isn't counted, since this method can't put a further, loosely held hole on the same footing as the trapped first one.", "The closed shell at a charge of 0 came out unstable beside a stable open one, from whose structure it wasn't started. So a lower form or spin of it may have been missed, and its energy and levels aren't settled. By this method a hole also traps itself in the perfect crystal, by 0.64 eV, so no more than the rest of its depth binds it to the defect.", "These numbers aren't settled, and are only for information. With the Fermi level at the valence-band top, the formation energy came out at 4.35 eV at a charge of 0.", "O₂ is taken as no richer than at 1000 K and 1 bar, and all else is at 0 K. With the Fermi level less than 1.98 eV below the conduction-band bottom its energy is below zero, so it would form until it had pushed the Fermi level back.", "With two or more holes, this defect may have a lower structure than the search found, since two O atoms can then bond, and not every pair was tried. So the values that this is likeliest to change aren't given, and the others are for the structures that were found.", "The remaining notes are on the crystal's structure and ground state.", "The crystal lies 21 meV per atom above another structure of this formula, a measured one (COD 9003758) in space group R-3."]}, "run_times": {"this_property": ["Our DFT code, r²SCAN single point, 8 runs: from 6 s (10 atoms, 108 k-points) to 51 s (80 atoms, 1 k-point, spin-polarised, charged cell) on 4 vCPUs, summing to 3.9 min.", "Our DFT code, HSE06 single point with band energies (10 atoms, 4×4×4 k-mesh, bands at 4 k-points): 18 s on 16 vCPUs (AMD EPYC).", "Our DFT code, r²SCAN single point with band energies, 2 runs (10 atoms, 6×6×6 k-mesh): 10 s (bands at 4 k-points) and 10 s (bands at 18 k-points) on 4 vCPUs.", "Our DFT code, r²SCAN DFPT Γ-point phonons, permittivity and Born charges with their ground state (10 atoms, 108 k-points, further k-points of its own for the field's response): 14 s on 16 vCPUs (AMD EPYC).", "pydefect, finite-size charge corrections, 23 runs: 2 to 4 s each on 4 vCPUs (AMD EPYC), summing to 68 s.", "Its runs, timed or not, include those on the perfect crystal, and any on an element, but not those behind its hull of competing phases."]}}